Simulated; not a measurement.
{"formula": "LiGaV4O8", "space_group": "I-4", "property": "effective masses", "method": {"name": "r²SCAN+U without spin–orbit coupling or phonons, as the bare bands' conductivity masses, averaged over each edge's carriers at 300 K", "program": "The DFT code and BoltzTraP2 26.3.1"}, "notes": ["A carrier's mass is the harmonic mean over directions.", "The distance to the next band is the least at one k-point, among the states within 0.1 eV of the edge.", "The masses are averaged over magnetic domains.", "The moments are held in their order, which a real crystal may have lost at 300 K. Another order, even of nearly the same energy, can halve or double a heavy mass.", "These masses can depend strongly on the U, and with the same U two codes differed by a quarter in one of our tests. Real carriers in such a crystal may hop as small polarons, which are left out.", "The remaining notes are on the crystal's structure and ground state.", "In our tests on oxides, the gap in r²SCAN with a U missed measured ones by 0.5 eV on average, and was about as often too wide as too narrow.", "r²SCAN+U can choose the wrong magnetic order, or give one to a crystal that really has none.", "With a U, an order of the d orbitals can distort a crystal far more than it really does."], "caution": "Some of these results are doubtful; see the notes after them.", "values": {"electron_mass_mₑ": 13, "electron_masses_by_direction_mₑ": {"in the ab plane": 14, "along c": 12}, "electron_density_of_states_mass_mₑ": 15, "effective_density_of_conduction_states_at_300_K_per_cm3": 1.5e+21, "distance_to_the_next_conduction_band_of_its_spin_eV": 0.0, "hole_mass_mₑ": 5.2, "hole_masses_by_direction_mₑ": {"in the ab plane": 4.2, "along c": 9.9}, "hole_density_of_states_mass_mₑ": 6.6, "effective_density_of_valence_states_at_300_K_per_cm3": 4.2e+20, "distance_to_the_next_valence_band_of_its_spin_eV": 0.0}, "structure": {"cell": {"a": 5.921, "c": 8.261}, "sites": [["Li", "2a", 0, 0, 0], ["Ga", "2c", 0, 0.5, 0.25], ["V", "8g", 0.0002, 0.2564, 0.6296], ["O", "8g", 0.0054, 0.2408, 0.3806], ["O", "8g", 0.009, 0.7306, 0.8646]], "relaxed_in": "r²SCAN+U (U = 1 eV on V)", "starting_structure": "a guess, made by putting other elements into another crystal's structure, and relaxing or resizing it with learned potentials"}, "ground_state": {"method": "r²SCAN+U", "program": "dft", "energy_above_hull_meV_per_atom": 3, "magnetic_order": "antiferromagnetic"}, "notes_on_the_results": {"notes": ["The gap of these bands, 1.35 eV, is well under HSE06's, 2.71, but HSE06 can overstate the gaps of such compounds, so either may be the nearer.", "The magnetic cell is twice as large as the crystal's primitive cell. That folds the bands, so the next band can be the same one, brought from another wavevector.", "The remaining notes are on the crystal's structure and ground state.", "The crystal's relaxation began in space group F-43m with 14 atoms in the primitive cell, and didn't keep that symmetry."], "on_the_method": {"known_error": "We have no test on magnets or on bands as narrow as its electrons' and holes', whose masses depend strongly on the functional and the U, and whose real carriers often hop as small polarons."}}, "run_times": {"this_property": ["r²SCAN+U single point with band energies, 6 runs (28 atoms, 150 k-points, spin-polarised): from 33 s (bands at 65 k-points) to 4.9 min (bands at 320 k-points) on 16 vCPUs, summing to 14 min.", "BoltzTraP2, band interpolation and Boltzmann transport (28 atoms, 24 bands, 408 irreducible k-points): 15 s on 4 vCPUs (Intel Xeon).", "Together these used 3.7 vCPU-hours."]}}